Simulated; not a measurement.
{"material": "YSi on GaSb(001)", "family": "semiconductors under one contact", "design": {"semiconductor": "GaSb", "face": "(001)", "contact": "YSi"}, "name": "YSi on GaSb(001)", "semiconductor": "GaSb", "semiconductor_face": "(001)", "contact": "YSi", "contact_structure": "CrB type", "contact_space_group": "Cmcm", "spin": "none, so any magnetic order is left out", "terminating_element": null, "segregated_element": null, "method": "Periodic cells of alternating semiconductor and contact, each with two interfaces and its own orientation of the contact, which takes the strain. The learned potential PET-MAD chose each cell's endings and arrangement. Our DFT code then relaxed all but the semiconductor's middle in r²SCAN (PAW, 480 eV). A barrier joins r²SCAN's Fermi level to the bulk's HSE06 band edges through the electrostatic potential in that middle, with spin–orbit coupling in the valence edge. It and the interface energy are means of the cell's two interfaces. The interface energy is against the bulk semiconductor and the strained contact, whose strain energy is the learned potential's, at the chemical potentials given, which are in the middle of any range that is left free, and against the pure element for any added atoms. That with no reservoir has each cell at the potentials that favour it least, of those that the two crystals allow. A relaxation has settled once its forces are under 0.12 eV/Å and the next step promises under 0.03 eV, or once they are under 0.35 eV/Å and two steps have gained under 0.03 eV.", "check_against_measurements": {"summary": "The calculated electron barriers were compared with 84 published values, for cleanly laid metals and a few silicides on 16 semiconductors, and their difference between two semiconductors under one contact was 0.42 eV off (root mean square), or 0.38 eV without two partly finished cases. Diamond, SiC, GaN and ZnO were then set aside, as their barriers had been 0.6 to 1.2 eV off in separate checks of changing the contact, and on the other eleven it was 0.30 eV off, against 0.58 eV for predicting none, with barriers that were 0.16 eV too low on average, and nearly 0.4 eV on ZnS, ZnTe and CdTe. The difference between two contacts on one III–V crystal was worse than predicting none, and so was that between two nitrides or other such compounds on Si or Ge. On Ge, counting a later comparison, six of the seven contacts that were calculated under 0.35 eV measure 0.49 to 0.60. The ordered alloys, InAs, GaSb, AlSb, AlP, BP, BAs, BeTe, CdSe, the polar faces of CdS, compound contacts on any of these but Si and Ge, hole barriers, interface energies and the effect of changing the face are unchecked.", "properties": {"electron barrier": {"bar": "missed, with an error in a change of 0.42 eV, against a bar of 0.40 and 1.50 for predicting no change, once two partly finished cases are counted", "least_change_taken_as_resolved": "0.45 eV"}}, "failed": {"a barrier's change between two contacts on one III–V crystal": "an error in a change of 0.22 eV, against a bar of 0.40 and 0.17 for predicting no change", "a barrier's change between two nitrides or other such compounds on Si or Ge": "an error in a change of 0.36 eV, against a bar of 0.40 and 0.26 for predicting no change"}}, "notes": ["every interface is clean and at 0 K; the search lets the outer 3 to 4 Å of each crystal mix, which for a reactive metal can take up most or all of the contact, as that may be only 11 Å thick", "the search is short and can miss the lowest arrangement, and the barriers have no image lowering or band bending", "the k-mesh is shifted to leave out the zone's centre, so states at a band's very edge aren't sampled; a negative barrier means that the Fermi level lies in the band, and its size is rough", "VASP supplied the band edges' small steps from the k-mesh to the true extrema, and the spin–orbit shift"], "caution": "Some of these results are doubtful; see the notes after them.", "electron_barrier_eV": 0.22, "hole_barrier_eV": 0.32, "hse06_band_gap_eV": 0.54, "interface_energy_J_per_m2": -0.05, "interface_energy_with_no_reservoir_J_per_m2": 0.89, "values_are": "means over the cells", "cells_without_a_result": 0, "barrier_standard_error_eV": 0.09, "barrier_standard_error_is": "from these cells' scatter", "chemical_potentials_against_the_elements_eV": {"Ga": -0.23, "Sb": -0.23, "Y": -0.92, "Si": -0.92}, "cells": [{"contact_face": "(010)", "contact_strains_percent": [4.7, -6.5], "area_angstrom2": 112.8, "formula": "Ga49Sb54Si28Y45", "electron_barrier_eV": 0.07, "hole_barrier_eV": 0.47, "interface_energy_J_per_m2": -0.33, "rough_electron_barriers_at_the_semiconductors_upper_and_lower_faces_from_the_field_in_its_middle_eV": [0.15, -0.02], "k_mesh": [4, 2, 1], "largest_force_eV_per_angstrom": 0.064, "relaxation_settled": true, "thickest_mixed_layer_angstrom": 5.2, "contact_atoms": 73, "contact_atoms_over_3.6_angstrom_from_the_semiconductors": 39, "structure_from_the_learned_potential": {"lattice_angstrom": [[-8.672, 0.0, 0.0], [-4.336, -13.008, 0.0], [0.585, 6.253, 40.481]], "species": ["Si", "Si", "Si", "Si", "Si", "Si", "Si", "Y", "Y", "Y", "Y", "Y", "Y", "Y", "Ga", "Ga", "Y", "Y", "Y", "Y", "Sb", "Sb", "Ga", "Sb", "Sb", "Sb", "Sb", "Y", "Y", "Ga", "Y", "Ga", "Ga", "Y", "Sb", "Y", "Sb", "Sb", "Sb", "Sb", "Sb", "Ga", "Ga", "Ga", "Ga", "Ga", "Ga", "Sb", "Sb", "Sb", "Sb", "Sb", "Sb", "Ga", "Ga", "Ga", "Ga", "Ga", "Ga", "Sb", "Sb", "Sb", "Sb", "Sb", "Sb", "Ga", "Ga", "Ga", "Ga", "Ga", "Ga", "Sb", "Sb", "Sb", "Sb", "Sb", "Sb", "Ga", "Ga", "Ga", "Ga", "Ga", "Ga", "Sb", "Sb", "Sb", "Sb", "Sb", "Sb", "Ga", "Ga", "Ga", "Ga", "Ga", "Ga", "Sb", "Sb", "Sb", "Sb", "Sb", "Sb", "Ga", "Ga", "Ga", "Ga", "Ga", "Ga", "Sb", "Sb", "Sb", "Sb", "Sb", "Sb", "Y", "Ga", "Ga", "Ga", "Ga", "Ga", "Y", "Sb", "Sb", "Sb", "Sb", "Sb", "Sb", "Ga", "Y", "Y", "Y", "Y", "Y", "Y", "Ga", "Y", "Y", "Y", "Y", "Y", "Y", "Y", "Si", "Si", "Si", "Si", "Si", "Si", "Si", "Si", "Si", "Si", "Si", "Si", "Si", "Si", "Y", "Y", "Y", "Y", "Y", "Y", "Y", "Y", "Y", "Y", "Y", "Y", "Y", "Y", "Si", "Si", "Si", "Si", "Si", "Si", "Si"], "cartesian_positions_angstrom": [[-9.29, -2.257, -17.84], [-6.794, -5.939, -17.831], [-7.418, -11.541, -17.662], [-9.891, -7.8, -17.54], [-3.702, -4.101, -17.583], [-6.164, -0.385, -17.532], [-4.333, -9.711, -17.49], [-6.462, -3.181, -17.052], [-4.637, -12.531, -17.014], [-7.105, -8.7, -16.926], [-9.573, -4.986, -16.925], [-4.028, -6.922, -16.889], [-10.193, -10.61, -16.836], [-3.342, -1.293, -16.72], [-6.689, -5.843, -15.415], [-8.818, -2.38, -15.409], [-9.867, -7.61, -14.562], [-3.992, -4.431, -14.604], [-6.534, -0.53, -14.516], [-4.477, -10.047, -14.333], [-0.856, -0.096, -14.033], [-7.279, -9.084, -13.948], [-6.848, -3.437, -13.934], [-9.635, -4.505, -13.776], [-10.272, -10.625, -13.708], [-3.948, -1.718, -13.579], [-3.992, -7.164, -13.242], [-7.702, -11.932, -12.771], [-7.128, -6.309, -12.599], [-10.178, -6.736, -11.693], [-8.763, -2.295, -11.731], [-5.504, -10.669, -11.449], [-11.652, -10.703, -11.371], [-4.369, -2.217, -10.652], [-6.642, -0.062, -10.323], [-4.317, -6.395, -10.252], [-2.011, -4.347, -10.254], [-6.659, -4.282, -10.23], [-6.531, -8.592, -10.104], [-2.06, -0.066, -10.123], [-10.819, -8.696, -9.866], [-8.707, -12.9, -8.607], [-8.601, -0.034, -8.472], [-8.665, -4.358, -8.443], [-4.426, -8.749, -8.398], [-8.593, -8.68, -8.424], [-4.337, -4.227, -8.362], [-8.666, -6.51, -6.908], [-8.673, -2.186, -6.92], [-4.339, -6.488, -6.89], [-4.344, -2.039, -6.927], [-8.669, -10.849, -6.926], [-4.338, -10.884, -6.902], [-6.504, -10.84, -5.366], [-6.504, -6.504, -5.366], [-10.84, -10.84, -5.366], [-2.168, -6.504, -5.366], [-2.168, -2.168, -5.366], [-6.504, -2.168, -5.366], [-6.504, -8.672, -3.833], [-6.504, -4.336, -3.833], [-10.84, -8.672, -3.833], [-2.168, -4.336, -3.833], [-2.168, 0.0, -3.833], [-6.504, 0.0, -3.833], [0.0, 0.0, -2.3], [-4.336, -8.672, -2.3], [-4.336, 0.0, -2.3], [-8.672, -8.672, -2.3], [-8.672, -4.336, -2.3], [-4.336, -4.336, -2.3], [-4.336, -10.84, -0.766], [-4.336, -6.504, -0.766], [-8.672, -10.84, -0.766], [-8.672, -6.504, -0.766], [-8.672, -2.168, -0.766], [-4.336, -2.168, -0.766], [-6.504, -2.168, 0.766], [-10.84, -10.84, 0.766], [-2.168, -2.168, 0.766], [-6.504, -10.84, 0.766], [-6.504, -6.504, 0.766], [-2.168, -6.504, 0.766], [-6.504, 0.0, 2.3], [-10.84, -8.672, 2.3], [-2.168, 0.0, 2.3], [-6.504, -8.672, 2.3], [-6.504, -4.336, 2.3], [-2.168, -4.336, 2.3], [-4.336, -4.336, 3.833], [-4.336, 0.0, 3.833], [-8.672, -4.336, 3.833], [0.0, 0.0, 3.833], [-4.336, -8.672, 3.833], [-8.672, -8.672, 3.833], [-4.336, -2.168, 5.366], [-8.672, -10.84, 5.366], [-8.672, -2.168, 5.366], [-4.336, -10.84, 5.366], [-4.336, -6.504, 5.366], [-8.672, -6.504, 5.366], [-2.169, -6.651, 6.943], [-2.168, -2.217, 6.878], [-6.501, -6.599, 6.961], [-6.507, -2.171, 6.838], [-10.874, -10.756, 6.905], [-6.471, -10.673, 6.89], [-6.456, -12.948, 8.297], [-6.528, -0.019, 8.401], [-6.538, -4.28, 8.459], [-2.136, -4.388, 8.51], [-10.78, -8.762, 8.694], [-6.508, -8.664, 8.75], [-8.632, -10.926, 9.438], [-4.334, -3.255, 9.625], [-4.372, -12.416, 9.864], [-4.286, -0.807, 9.876], [-4.307, -9.686, 10.134], [-8.656, -3.994, 10.119], [-4.217, -6.411, 10.285], [-0.646, -1.538, 11.832], [-6.952, -5.293, 11.894], [-10.162, -7.212, 12.006], [-10.44, -12.706, 12.108], [-7.259, -10.849, 12.164], [-3.904, -3.888, 12.269], [-3.962, -8.563, 12.446], [-4.49, -11.603, 12.822], [-7.008, -8.014, 12.884], [-3.371, -0.762, 12.835], [-9.694, -4.404, 12.937], [-6.596, -2.483, 12.97], [-10.053, -9.969, 13.033], [-4.614, -6.245, 13.605], [-0.629, -1.571, 15.205], [-9.984, -7.145, 15.259], [-7.398, -10.868, 15.276], [-6.908, -5.276, 15.292], [-10.516, -12.732, 15.281], [-3.769, -3.474, 15.305], [-4.342, -8.977, 15.329], [-3.411, -0.665, 15.871], [-7.164, -8.064, 15.905], [-9.653, -4.356, 15.918], [-4.631, -11.791, 15.884], [-6.535, -2.505, 15.911], [-10.21, -9.938, 15.948], [-4.048, -6.206, 16.115], [-8.68, -9.002, 17.551], [-11.776, -10.871, 17.536], [-6.196, -12.734, 17.492], [-8.082, -3.427, 17.542], [-4.965, -1.578, 17.525], [-2.465, -5.258, 17.618], [-5.653, -7.157, 17.597], [-8.982, -11.804, 18.232], [-7.762, -0.649, 18.236], [-2.183, -2.486, 18.274], [-8.402, -6.213, 18.279], [-5.296, -4.356, 18.271], [-2.806, -8.074, 18.256], [-5.9, -9.955, 18.251], [-8.666, -8.984, 20.549], [-11.794, -10.864, 20.514], [-6.217, -12.751, 20.535], [-8.08, -3.443, 20.577], [-4.97, -1.573, 20.556], [-2.488, -5.263, 20.581], [-5.616, -7.146, 20.575], [-8.943, -11.766, 21.182], [-7.817, -0.658, 21.212], [-2.193, -2.502, 21.35], [-8.395, -6.218, 21.29], [-5.265, -4.35, 21.282], [-2.739, -8.049, 21.211], [-5.954, -9.974, 21.197]]}, "structure_relaxed_in_r2scan": {"lattice_angstrom": [[-8.672, 0.0, 0.0], [-4.336, -13.008, 0.0], [0.601, 6.281, 40.503]], "species": ["Si", "Si", "Si", "Si", "Si", "Si", "Si", "Y", "Y", "Y", "Y", "Y", "Y", "Y", "Ga", "Ga", "Y", "Y", "Y", "Y", "Sb", "Sb", "Ga", "Sb", "Sb", "Sb", "Sb", "Y", "Y", "Ga", "Y", "Ga", "Ga", "Y", "Sb", "Y", "Sb", "Sb", "Sb", "Sb", "Sb", "Ga", "Ga", "Ga", "Ga", "Ga", "Ga", "Sb", "Sb", "Sb", "Sb", "Sb", "Sb", "Ga", "Ga", "Ga", "Ga", "Ga", "Ga", "Sb", "Sb", "Sb", "Sb", "Sb", "Sb", "Ga", "Ga", "Ga", "Ga", "Ga", "Ga", "Sb", "Sb", "Sb", "Sb", "Sb", "Sb", "Ga", "Ga", "Ga", "Ga", "Ga", "Ga", "Sb", "Sb", "Sb", "Sb", "Sb", "Sb", "Ga", "Ga", "Ga", "Ga", "Ga", "Ga", "Sb", "Sb", "Sb", "Sb", "Sb", "Sb", "Ga", "Ga", "Ga", "Ga", "Ga", "Ga", "Sb", "Sb", "Sb", "Sb", "Sb", "Sb", "Y", "Ga", "Ga", "Ga", "Ga", "Ga", "Y", "Sb", "Sb", "Sb", "Sb", "Sb", "Sb", "Ga", "Y", "Y", "Y", "Y", "Y", "Y", "Ga", "Y", "Y", "Y", "Y", "Y", "Y", "Y", "Si", "Si", "Si", "Si", "Si", "Si", "Si", "Si", "Si", "Si", "Si", "Si", "Si", "Si", "Y", "Y", "Y", "Y", "Y", "Y", "Y", "Y", "Y", "Y", "Y", "Y", "Y", "Y", "Si", "Si", "Si", "Si", "Si", "Si", "Si"], "cartesian_positions_angstrom": [[-9.31, -2.263, -17.86], [-6.811, -5.953, -17.854], [-7.434, -11.556, -17.672], [-9.916, -7.799, -17.591], [-3.697, -4.116, -17.624], [-6.151, -0.375, -17.575], [-4.332, -9.732, -17.523], [-6.471, -3.179, -17.094], [-4.653, -12.554, -17.019], [-7.117, -8.725, -16.987], [-9.574, -4.99, -16.99], [-4.045, -6.916, -16.888], [-10.173, -10.608, -16.839], [-3.344, -1.307, -16.749], [-6.591, -5.817, -15.441], [-8.788, -2.339, -15.435], [-9.908, -7.611, -14.603], [-4.042, -4.456, -14.587], [-6.506, -0.512, -14.549], [-4.48, -10.07, -14.357], [-0.831, -0.105, -14.051], [-7.291, -9.048, -14.053], [-6.855, -3.441, -13.948], [-9.642, -4.496, -13.92], [-10.273, -10.62, -13.673], [-3.936, -1.705, -13.593], [-4.007, -7.193, -13.246], [-7.654, -11.884, -12.817], [-7.218, -6.285, -12.623], [-10.192, -6.792, -11.725], [-8.822, -2.335, -11.852], [-5.476, -10.684, -11.439], [-11.644, -10.73, -11.322], [-4.358, -2.284, -10.64], [-6.602, -0.062, -10.255], [-4.35, -6.29, -10.27], [-1.951, -4.395, -10.355], [-6.746, -4.23, -10.407], [-6.52, -8.566, -10.12], [-2.072, -0.07, -10.125], [-10.83, -8.675, -9.863], [-8.692, -12.897, -8.579], [-8.612, -0.047, -8.467], [-8.625, -4.37, -8.491], [-4.429, -8.714, -8.389], [-8.592, -8.67, -8.431], [-4.375, -4.221, -8.345], [-8.663, -6.504, -6.903], [-8.677, -2.203, -6.911], [-4.336, -6.48, -6.868], [-4.341, -2.037, -6.9], [-8.666, -10.836, -6.922], [-4.341, -10.881, -6.905], [-6.504, -10.84, -5.366], [-6.504, -6.504, -5.366], [-10.84, -10.84, -5.366], [-2.168, -6.504, -5.366], [-2.168, -2.168, -5.366], [-6.504, -2.168, -5.366], [-6.504, -8.672, -3.833], [-6.504, -4.336, -3.833], [-10.84, -8.672, -3.833], [-2.168, -4.336, -3.833], [-2.168, 0.0, -3.833], [-6.504, 0.0, -3.833], [0.0, 0.0, -2.3], [-4.336, -8.672, -2.3], [-4.336, 0.0, -2.3], [-8.672, -8.672, -2.3], [-8.672, -4.336, -2.3], [-4.336, -4.336, -2.3], [-4.336, -10.84, -0.766], [-4.336, -6.504, -0.766], [-8.672, -10.84, -0.766], [-8.672, -6.504, -0.766], [-8.672, -2.168, -0.766], [-4.336, -2.168, -0.766], [-6.504, -2.168, 0.766], [-10.84, -10.84, 0.766], [-2.168, -2.168, 0.766], [-6.504, -10.84, 0.766], [-6.504, -6.504, 0.766], [-2.168, -6.504, 0.766], [-6.504, 0.0, 2.3], [-10.84, -8.672, 2.3], [-2.168, 0.0, 2.3], [-6.504, -8.672, 2.3], [-6.504, -4.336, 2.3], [-2.168, -4.336, 2.3], [-4.336, -4.336, 3.833], [-4.336, 0.0, 3.833], [-8.672, -4.336, 3.833], [0.0, 0.0, 3.833], [-4.336, -8.672, 3.833], [-8.672, -8.672, 3.833], [-4.336, -2.168, 5.366], [-8.672, -10.84, 5.366], [-8.672, -2.168, 5.366], [-4.336, -10.84, 5.366], [-4.336, -6.504, 5.366], [-8.672, -6.504, 5.366], [-2.174, -6.702, 6.923], [-2.168, -2.174, 6.854], [-6.5, -6.613, 6.966], [-6.511, -2.204, 6.876], [-10.878, -10.803, 6.913], [-6.477, -10.694, 6.895], [-6.43, -12.95, 8.295], [-6.508, -0.044, 8.426], [-6.568, -4.348, 8.482], [-2.139, -4.409, 8.358], [-10.792, -8.782, 8.675], [-6.593, -8.678, 8.733], [-8.661, -10.963, 9.56], [-4.302, -3.263, 9.515], [-4.35, -12.418, 9.948], [-4.206, -0.834, 9.908], [-4.375, -9.606, 10.143], [-8.763, -4.131, 10.132], [-4.161, -6.33, 10.318], [-0.632, -1.476, 12.004], [-6.92, -5.288, 12.044], [-10.112, -7.194, 12.028], [-10.442, -12.633, 12.131], [-7.255, -10.847, 12.195], [-3.895, -3.825, 12.229], [-3.887, -8.51, 12.455], [-4.492, -11.518, 12.842], [-6.937, -8.032, 12.902], [-3.39, -0.753, 12.886], [-9.697, -4.341, 12.917], [-6.568, -2.425, 12.982], [-10.01, -9.948, 13.095], [-4.554, -6.258, 13.626], [-0.625, -1.534, 15.232], [-9.959, -7.109, 15.268], [-7.371, -10.857, 15.306], [-6.877, -5.259, 15.306], [-10.504, -12.691, 15.291], [-3.748, -3.451, 15.315], [-4.326, -8.962, 15.35], [-3.398, -0.651, 15.902], [-7.153, -8.051, 15.91], [-9.634, -4.335, 15.936], [-4.616, -11.766, 15.904], [-6.521, -2.479, 15.932], [-10.194, -9.907, 15.994], [-4.038, -6.184, 16.12], [-8.663, -8.976, 17.584], [-11.764, -10.851, 17.565], [-6.181, -12.716, 17.517], [-8.068, -3.406, 17.559], [-4.958, -1.555, 17.56], [-2.462, -5.234, 17.632], [-5.638, -7.142, 17.599], [-8.966, -11.772, 18.232], [-7.746, -0.632, 18.23], [-2.173, -2.472, 18.274], [-8.39, -6.189, 18.266], [-5.282, -4.344, 18.258], [-2.786, -8.049, 18.249], [-5.891, -9.933, 18.243], [-8.657, -8.965, 20.56], [-11.786, -10.838, 20.529], [-6.203, -12.726, 20.546], [-8.073, -3.434, 20.585], [-4.96, -1.552, 20.578], [-2.47, -5.239, 20.611], [-5.612, -7.124, 20.574], [-8.948, -11.75, 21.181], [-7.808, -0.636, 21.208], [-2.185, -2.482, 21.314], [-8.374, -6.2, 21.267], [-5.26, -4.342, 21.273], [-2.736, -8.028, 21.213], [-5.938, -9.955, 21.191]]}}, {"contact_face": "(021)", "contact_strains_percent": [1.1, -0.4], "area_angstrom2": 112.8, "formula": "Ga50Sb55Si32Y41", "electron_barrier_eV": 0.2, "hole_barrier_eV": 0.34, "interface_energy_J_per_m2": 0.05, "k_mesh": [4, 2, 1], "largest_force_eV_per_angstrom": 0.043, "relaxation_settled": true, "thickest_mixed_layer_angstrom": 1.5, "contact_atoms": 73, "contact_atoms_over_3.6_angstrom_from_the_semiconductors": 51, "structure_from_the_learned_potential": {"lattice_angstrom": [[8.672, 0.0, 0.0], [0.0, 13.008, 0.0], [-2.233, 2.444, 41.703]], "species": ["Y", "Y", "Y", "Y", "Y", "Y", "Y", "Y", "Si", "Si", "Si", "Si", "Si", "Si", "Si", "Si", "Y", "Y", "Y", "Y", "Y", "Y", "Y", "Y", "Ga", "Ga", "Sb", "Sb", "Sb", "Sb", "Sb", "Sb", "Ga", "Ga", "Ga", "Ga", "Ga", "Ga", "Sb", "Sb", "Sb", "Sb", "Sb", "Sb", "Ga", "Ga", "Ga", "Ga", "Ga", "Ga", "Sb", "Sb", "Sb", "Sb", "Sb", "Sb", "Ga", "Ga", "Ga", "Ga", "Ga", "Ga", "Sb", "Sb", "Sb", "Sb", "Sb", "Sb", "Ga", "Ga", "Ga", "Ga", "Ga", "Ga", "Sb", "Sb", "Sb", "Sb", "Sb", "Sb", "Ga", "Ga", "Ga", "Ga", "Ga", "Ga", "Sb", "Sb", "Sb", "Sb", "Sb", "Sb", "Ga", "Ga", "Ga", "Ga", "Ga", "Ga", "Sb", "Sb", "Sb", "Sb", "Sb", "Sb", "Ga", "Ga", "Ga", "Ga", "Ga", "Ga", "Sb", "Sb", "Sb", "Sb", "Sb", "Sb", "Ga", "Ga", "Ga", "Ga", "Ga", "Y", "Sb", "Sb", "Ga", "Sb", "Sb", "Sb", "Sb", "Sb", "Y", "Y", "Y", "Y", "Y", "Y", "Y", "Y", "Si", "Si", "Si", "Si", "Si", "Si", "Si", "Si", "Y", "Y", "Y", "Y", "Y", "Y", "Y", "Y", "Si", "Si", "Si", "Si", "Si", "Si", "Si", "Si", "Y", "Y", "Y", "Y", "Y", "Y", "Y", "Y", "Si", "Si", "Si", "Si", "Si", "Si", "Si", "Si"], "cartesian_positions_angstrom": [[6.514, 12.544, -18.604], [2.175, 12.543, -18.603], [4.346, 6.041, -18.565], [0.01, 6.04, -18.56], [4.343, 2.514, -18.351], [6.513, 9.021, -18.358], [2.175, 9.021, -18.358], [0.008, 2.514, -18.351], [4.343, 10.686, -17.253], [0.006, 10.682, -17.249], [2.176, 4.175, -17.189], [6.51, 4.175, -17.19], [2.182, 6.618, -16.73], [6.51, 6.617, -16.731], [4.343, 0.09, -16.669], [0.006, 0.09, -16.665], [2.174, 1.724, -15.434], [6.512, 1.724, -15.433], [4.344, 8.269, -15.426], [0.005, 8.269, -15.409], [2.176, 11.265, -15.321], [6.514, 11.266, -15.321], [4.344, 4.789, -15.242], [0.008, 4.786, -15.24], [4.349, 13.008, -14.184], [0.014, 0.007, -14.175], [2.167, 6.601, -13.893], [6.517, 6.6, -13.892], [4.338, 2.454, -13.092], [8.674, 2.465, -13.081], [4.338, 10.507, -13.072], [0.003, 10.516, -13.058], [6.497, 2.248, -11.468], [2.176, 2.25, -11.468], [6.497, 10.76, -11.465], [2.178, 10.759, -11.464], [3.083, 6.51, -11.39], [5.593, 6.51, -11.389], [2.172, 13.01, -10.047], [6.505, 13.009, -10.047], [6.478, 4.414, -9.968], [2.198, 4.414, -9.966], [2.201, 8.6, -9.955], [6.474, 8.602, -9.953], [8.674, 13.009, -8.474], [4.338, 13.012, -8.472], [0.0, 4.372, -8.456], [0.001, 8.637, -8.45], [4.338, 4.298, -8.399], [4.336, 8.716, -8.387], [4.337, 2.141, -6.895], [4.336, 6.505, -6.898], [4.336, 10.875, -6.892], [0.001, 2.174, -6.934], [0.0, 6.503, -6.889], [0.001, 10.836, -6.932], [6.504, 10.84, -5.366], [6.504, 2.168, -5.366], [6.504, 6.504, -5.366], [2.168, 10.84, -5.366], [2.168, 2.168, -5.366], [2.168, 6.504, -5.366], [6.504, 13.008, -3.833], [6.504, 4.336, -3.833], [6.504, 8.672, -3.833], [2.168, 13.008, -3.833], [2.168, 4.336, -3.833], [2.168, 8.672, -3.833], [0.0, 8.672, -2.3], [0.0, 0.0, -2.3], [0.0, 4.336, -2.3], [4.336, 8.672, -2.3], [4.336, 0.0, -2.3], [4.336, 4.336, -2.3], [0.0, 10.84, -0.766], [0.0, 2.168, -0.766], [0.0, 6.504, -0.766], [4.336, 10.84, -0.766], [4.336, 2.168, -0.766], [4.336, 6.504, -0.766], [2.168, 6.504, 0.766], [2.168, 10.84, 0.766], [2.168, 2.168, 0.766], [6.504, 6.504, 0.766], [6.504, 10.84, 0.766], [6.504, 2.168, 0.766], [2.168, 8.672, 2.3], [2.168, 13.008, 2.3], [2.168, 4.336, 2.3], [6.504, 8.672, 2.3], [6.504, 13.008, 2.3], [6.504, 4.336, 2.3], [4.336, 4.336, 3.833], [4.336, 8.672, 3.833], [4.336, 0.0, 3.833], [0.0, 4.336, 3.833], [0.0, 8.672, 3.833], [0.0, 0.0, 3.833], [4.336, 6.504, 5.366], [4.336, 10.84, 5.366], [4.336, 2.168, 5.366], [0.0, 6.504, 5.366], [0.0, 10.84, 5.366], [0.0, 2.168, 5.366], [6.51, 2.176, 6.994], [6.495, 6.52, 6.935], [6.511, 10.818, 7.002], [2.172, 2.176, 6.795], [2.162, 6.514, 6.916], [2.172, 10.803, 6.804], [2.012, 12.995, 8.199], [2.131, 4.262, 8.349], [2.135, 8.743, 8.408], [6.444, 4.372, 8.525], [6.453, 8.644, 8.577], [6.728, 13.004, 8.61], [4.328, 0.004, 9.676], [8.68, 4.275, 9.928], [4.209, 4.213, 9.986], [0.019, 8.738, 10.021], [4.214, 8.778, 10.061], [1.716, 0.03, 11.064], [0.685, 6.465, 11.306], [3.514, 6.459, 11.314], [6.794, 0.011, 11.439], [4.188, 2.094, 11.599], [4.175, 10.929, 11.691], [8.644, 2.434, 11.815], [8.641, 10.672, 11.864], [6.439, 6.428, 12.615], [4.258, 8.317, 13.772], [8.628, 8.284, 13.816], [6.413, 1.796, 13.841], [6.41, 11.325, 13.944], [4.222, 4.768, 13.976], [2.143, 1.844, 13.96], [8.659, 4.759, 14.0], [2.143, 11.294, 14.083], [8.612, 12.982, 15.129], [2.12, 6.474, 15.153], [4.293, 12.997, 15.182], [6.434, 6.432, 15.248], [6.443, 8.89, 15.743], [2.115, 8.864, 15.758], [4.301, 2.361, 15.847], [8.597, 2.34, 15.847], [2.113, 4.035, 16.917], [6.448, 4.03, 16.937], [4.282, 10.54, 16.93], [8.615, 10.54, 16.935], [4.25, 7.011, 17.128], [8.643, 7.01, 17.129], [6.453, 0.503, 17.15], [2.11, 0.503, 17.158], [6.445, 8.692, 18.247], [2.111, 8.703, 18.284], [8.611, 2.197, 18.295], [4.284, 2.2, 18.3], [6.449, 11.086, 18.894], [2.113, 11.087, 18.898], [8.618, 4.594, 18.904], [4.279, 4.594, 18.908], [6.449, 6.268, 20.048], [2.112, 6.268, 20.063], [8.616, 12.758, 20.05], [4.282, 12.759, 20.05], [6.447, 2.739, 20.241], [2.11, 2.739, 20.235], [8.612, 9.23, 20.229], [4.281, 9.231, 20.23], [6.447, 10.91, 21.365], [2.11, 10.912, 21.367], [8.614, 4.411, 21.376], [4.279, 4.412, 21.377], [6.448, 0.298, 21.989], [2.112, 0.299, 21.986], [8.615, 6.789, 22.015], [4.282, 6.79, 22.014]]}, "structure_relaxed_in_r2scan": {"lattice_angstrom": [[8.672, 0.0, 0.0], [0.0, 13.008, 0.0], [-2.235, 2.509, 41.715]], "species": ["Y", "Y", "Y", "Y", "Y", "Y", "Y", "Y", "Si", "Si", "Si", "Si", "Si", "Si", "Si", "Si", "Y", "Y", "Y", "Y", "Y", "Y", "Y", "Y", "Ga", "Ga", "Sb", "Sb", "Sb", "Sb", "Sb", "Sb", "Ga", "Ga", "Ga", "Ga", "Ga", "Ga", "Sb", "Sb", "Sb", "Sb", "Sb", "Sb", "Ga", "Ga", "Ga", "Ga", "Ga", "Ga", "Sb", "Sb", "Sb", "Sb", "Sb", "Sb", "Ga", "Ga", "Ga", "Ga", "Ga", "Ga", "Sb", "Sb", "Sb", "Sb", "Sb", "Sb", "Ga", "Ga", "Ga", "Ga", "Ga", "Ga", "Sb", "Sb", "Sb", "Sb", "Sb", "Sb", "Ga", "Ga", "Ga", "Ga", "Ga", "Ga", "Sb", "Sb", "Sb", "Sb", "Sb", "Sb", "Ga", "Ga", "Ga", "Ga", "Ga", "Ga", "Sb", "Sb", "Sb", "Sb", "Sb", "Sb", "Ga", "Ga", "Ga", "Ga", "Ga", "Ga", "Sb", "Sb", "Sb", "Sb", "Sb", "Sb", "Ga", "Ga", "Ga", "Ga", "Ga", "Y", "Sb", "Sb", "Ga", "Sb", "Sb", "Sb", "Sb", "Sb", "Y", "Y", "Y", "Y", "Y", "Y", "Y", "Y", "Si", "Si", "Si", "Si", "Si", "Si", "Si", "Si", "Y", "Y", "Y", "Y", "Y", "Y", "Y", "Y", "Si", "Si", "Si", "Si", "Si", "Si", "Si", "Si", "Y", "Y", "Y", "Y", "Y", "Y", "Y", "Y", "Si", "Si", "Si", "Si", "Si", "Si", "Si", "Si"], "cartesian_positions_angstrom": [[6.51, 12.53, -18.615], [2.173, 12.528, -18.619], [4.342, 6.025, -18.542], [0.005, 6.019, -18.552], [4.341, 2.511, -18.348], [6.507, 9.031, -18.377], [2.176, 9.034, -18.376], [0.006, 2.513, -18.35], [4.342, 10.701, -17.242], [0.005, 10.7, -17.242], [2.175, 4.164, -17.163], [6.509, 4.165, -17.163], [2.176, 6.656, -16.758], [6.508, 6.656, -16.76], [4.341, 0.106, -16.665], [0.004, 0.104, -16.66], [2.171, 1.748, -15.408], [6.511, 1.745, -15.408], [4.341, 8.284, -15.443], [0.005, 8.286, -15.419], [2.172, 11.291, -15.309], [6.51, 11.293, -15.305], [4.341, 4.823, -15.232], [0.005, 4.824, -15.225], [4.341, 13.027, -14.152], [0.006, 0.019, -14.142], [2.167, 6.647, -13.899], [6.513, 6.65, -13.897], [4.34, 2.488, -13.085], [8.675, 2.489, -13.073], [4.34, 10.528, -13.062], [0.005, 10.532, -13.049], [6.5, 2.236, -11.485], [2.178, 2.238, -11.485], [6.5, 10.754, -11.465], [2.18, 10.754, -11.465], [3.087, 6.478, -11.387], [5.592, 6.478, -11.388], [2.17, 13.005, -10.05], [6.506, 13.004, -10.05], [6.479, 4.394, -9.958], [2.196, 4.395, -9.958], [2.196, 8.586, -9.961], [6.479, 8.586, -9.961], [8.674, 13.007, -8.476], [4.338, 13.007, -8.48], [0.001, 4.364, -8.458], [0.001, 8.636, -8.459], [4.338, 4.281, -8.396], [4.338, 8.708, -8.396], [4.336, 2.13, -6.885], [4.336, 6.497, -6.899], [4.336, 10.869, -6.892], [0.0, 2.174, -6.929], [0.0, 6.502, -6.888], [0.0, 10.831, -6.931], [6.504, 10.84, -5.366], [6.504, 2.168, -5.366], [6.504, 6.504, -5.366], [2.168, 10.84, -5.366], [2.168, 2.168, -5.366], [2.168, 6.504, -5.366], [6.504, 13.008, -3.833], [6.504, 4.336, -3.833], [6.504, 8.672, -3.833], [2.168, 13.008, -3.833], [2.168, 4.336, -3.833], [2.168, 8.672, -3.833], [0.0, 8.672, -2.3], [0.0, 0.0, -2.3], [0.0, 4.336, -2.3], [4.336, 8.672, -2.3], [4.336, 0.0, -2.3], [4.336, 4.336, -2.3], [0.0, 10.84, -0.766], [0.0, 2.168, -0.766], [0.0, 6.504, -0.766], [4.336, 10.84, -0.766], [4.336, 2.168, -0.766], [4.336, 6.504, -0.766], [2.168, 6.504, 0.766], [2.168, 10.84, 0.766], [2.168, 2.168, 0.766], [6.504, 6.504, 0.766], [6.504, 10.84, 0.766], [6.504, 2.168, 0.766], [2.168, 8.672, 2.3], [2.168, 13.008, 2.3], [2.168, 4.336, 2.3], [6.504, 8.672, 2.3], [6.504, 13.008, 2.3], [6.504, 4.336, 2.3], [4.336, 4.336, 3.833], [4.336, 8.672, 3.833], [4.336, 0.0, 3.833], [0.0, 4.336, 3.833], [0.0, 8.672, 3.833], [0.0, 0.0, 3.833], [4.336, 6.504, 5.366], [4.336, 10.84, 5.366], [4.336, 2.168, 5.366], [0.0, 6.504, 5.366], [0.0, 10.84, 5.366], [0.0, 2.168, 5.366], [6.511, 2.157, 6.988], [6.494, 6.523, 6.937], [6.512, 10.828, 7.002], [2.174, 2.174, 6.798], [2.165, 6.516, 6.908], [2.176, 10.8, 6.81], [2.035, 12.994, 8.198], [2.13, 4.273, 8.339], [2.131, 8.73, 8.405], [6.439, 4.36, 8.495], [6.444, 8.651, 8.57], [6.77, 13.0, 8.621], [4.36, -0.024, 9.652], [8.674, 4.279, 9.908], [4.211, 4.199, 9.963], [0.012, 8.714, 10.017], [4.204, 8.778, 10.068], [1.724, 0.021, 11.073], [0.689, 6.447, 11.308], [3.526, 6.435, 11.311], [6.868, 0.003, 11.482], [4.207, 2.075, 11.582], [4.184, 10.95, 11.685], [8.629, 2.418, 11.774], [8.644, 10.656, 11.844], [6.436, 6.454, 12.615], [4.251, 8.291, 13.773], [8.616, 8.26, 13.807], [6.405, 1.762, 13.854], [6.396, 11.304, 13.943], [4.221, 4.761, 13.963], [2.139, 1.813, 13.954], [8.643, 4.749, 13.982], [2.12, 11.292, 14.102], [8.601, 12.963, 15.142], [2.114, 6.469, 15.143], [4.281, 12.963, 15.197], [6.43, 6.39, 15.253], [6.435, 8.881, 15.75], [2.108, 8.851, 15.756], [4.287, 2.33, 15.862], [8.595, 2.32, 15.851], [2.106, 4.01, 16.909], [6.44, 4.021, 16.938], [4.274, 10.532, 16.94], [8.608, 10.536, 16.949], [4.24, 7.024, 17.127], [8.64, 7.024, 17.132], [6.441, 0.507, 17.18], [2.105, 0.5, 17.184], [6.441, 8.686, 18.275], [2.105, 8.702, 18.323], [8.61, 2.202, 18.313], [4.273, 2.203, 18.334], [6.444, 11.087, 18.911], [2.105, 11.098, 18.911], [8.614, 4.613, 18.903], [4.27, 4.61, 18.908], [6.443, 6.282, 20.073], [2.105, 6.29, 20.094], [8.609, 12.777, 20.072], [4.276, 12.78, 20.074], [6.444, 2.777, 20.236], [2.105, 2.779, 20.232], [8.608, 9.268, 20.234], [4.276, 9.271, 20.231], [6.443, 10.953, 21.382], [2.107, 10.96, 21.377], [8.612, 4.456, 21.385], [4.272, 4.464, 21.385], [6.443, 0.349, 21.988], [2.107, 0.346, 21.992], [8.61, 6.833, 22.043], [4.276, 6.833, 22.041]]}}, {"contact_face": "(110)", "contact_strains_percent": [2.1, 1.0], "area_angstrom2": 112.8, "formula": "Ga47Sb54Si30Y43", "electron_barrier_eV": 0.39, "hole_barrier_eV": 0.15, "interface_energy_J_per_m2": 0.12, "rough_electron_barriers_at_the_semiconductors_upper_and_lower_faces_from_the_field_in_its_middle_eV": [0.26, 0.51], "k_mesh": [4, 2, 1], "largest_force_eV_per_angstrom": 0.095, "relaxation_settled": true, "thickest_mixed_layer_angstrom": 2.1, "contact_atoms": 73, "contact_atoms_over_3.6_angstrom_from_the_semiconductors": 50, "structure_from_the_learned_potential": {"lattice_angstrom": [[4.336, 8.672, 0.0], [-8.672, 8.672, 0.0], [3.944, -4.664, 40.81]], "species": ["Si", "Si", "Si", "Si", "Si", "Si", "Si", "Si", "Si", "Si", "Y", "Y", "Y", "Y", "Y", "Y", "Y", "Y", "Y", "Y", "Sb", "Sb", "Sb", "Sb", "Sb", "Ga", "Ga", "Ga", "Sb", "Ga", "Y", "Ga", "Sb", "Sb", "Sb", "Sb", "Sb", "Sb", "Ga", "Ga", "Ga", "Ga", "Ga", "Ga", "Sb", "Sb", "Sb", "Sb", "Sb", "Sb", "Ga", "Ga", "Ga", "Ga", "Ga", "Ga", "Sb", "Sb", "Sb", "Sb", "Sb", "Sb", "Ga", "Ga", "Ga", "Ga", "Ga", "Ga", "Sb", "Sb", "Sb", "Sb", "Sb", "Sb", "Ga", "Ga", "Ga", "Ga", "Ga", "Ga", "Sb", "Sb", "Sb", "Sb", "Sb", "Sb", "Ga", "Ga", "Ga", "Ga", "Ga", "Ga", "Sb", "Sb", "Sb", "Sb", "Sb", "Sb", "Ga", "Ga", "Ga", "Ga", "Ga", "Ga", "Sb", "Sb", "Sb", "Sb", "Sb", "Sb", "Ga", "Ga", "Ga", "Ga", "Ga", "Sb", "Y", "Ga", "Y", "Sb", "Sb", "Sb", "Sb", "Sb", "Y", "Y", "Y", "Y", "Y", "Y", "Y", "Y", "Y", "Y", "Si", "Si", "Si", "Si", "Si", "Si", "Si", "Si", "Si", "Si", "Y", "Y", "Y", "Y", "Y", "Y", "Y", "Y", "Y", "Y", "Si", "Si", "Si", "Si", "Si", "Si", "Si", "Si", "Si", "Si", "Y", "Y", "Y", "Y", "Y", "Y", "Y", "Y", "Y", "Y"], "cartesian_positions_angstrom": [[-2.485, 11.947, -17.289], [-5.944, 10.171, -17.282], [-3.357, 4.96, -17.25], [3.57, 8.394, -17.232], [0.138, 6.684, -17.22], [0.337, 1.914, -16.613], [-4.851, 12.39, -16.6], [1.169, 8.858, -16.593], [-1.402, 14.085, -16.574], [-2.26, 7.118, -16.564], [-3.492, 9.715, -15.72], [-0.112, 11.393, -15.688], [-0.939, 4.451, -15.666], [-7.001, 7.949, -15.646], [2.511, 6.221, -15.47], [-6.507, 11.376, -14.424], [3.0, 9.608, -14.389], [-3.071, 13.117, -14.291], [-3.962, 6.096, -14.28], [-0.534, 7.892, -14.261], [-5.124, 8.806, -13.42], [-2.716, 3.372, -13.343], [-1.756, 10.568, -13.302], [0.537, 5.129, -13.124], [-4.135, 15.852, -13.056], [1.859, 7.508, -12.505], [-5.469, 13.489, -12.458], [-5.839, 6.391, -11.747], [-2.61, 6.611, -11.559], [-7.382, 10.803, -11.523], [-4.282, 10.838, -11.307], [-1.29, 2.304, -11.255], [-2.169, 12.885, -10.136], [-6.487, 8.54, -10.088], [2.118, 8.708, -10.112], [-2.309, 8.872, -9.931], [-6.362, 12.978, -9.951], [-2.072, 4.402, -9.844], [-4.331, 17.268, -8.539], [-0.036, 8.727, -8.52], [-0.068, 12.952, -8.5], [-4.188, 13.029, -8.42], [-4.431, 8.645, -8.364], [0.106, 4.443, -8.368], [0.01, 2.153, -6.968], [0.019, 6.601, -6.889], [-0.002, 10.838, -6.91], [-4.357, 6.445, -6.908], [-4.333, 10.848, -6.877], [-4.338, 15.182, -6.887], [-2.168, 15.176, -5.366], [-6.504, 10.84, -5.366], [2.168, 6.504, -5.366], [2.168, 10.84, -5.366], [-2.168, 6.504, -5.366], [-2.168, 10.84, -5.366], [-6.504, 8.672, -3.833], [-6.504, 13.008, -3.833], [2.168, 8.672, -3.833], [-2.168, 4.336, -3.833], [-2.168, 8.672, -3.833], [-2.168, 13.008, -3.833], [0.0, 13.008, -2.3], [-4.336, 8.672, -2.3], [-4.336, 13.008, -2.3], [4.336, 8.672, -2.3], [0.0, 4.336, -2.3], [0.0, 8.672, -2.3], [-4.336, 6.504, -0.766], [-4.336, 10.84, -0.766], [-4.336, 15.176, -0.766], [0.0, 2.168, -0.766], [0.0, 6.504, -0.766], [0.0, 10.84, -0.766], [2.168, 10.84, 0.766], [-2.168, 6.504, 0.766], [-2.168, 10.84, 0.766], [-2.168, 15.176, 0.766], [-6.504, 10.84, 0.766], [2.168, 6.504, 0.766], [-2.168, 4.336, 2.3], [-2.168, 8.672, 2.3], [-2.168, 13.008, 2.3], [-6.504, 8.672, 2.3], [-6.504, 13.008, 2.3], [2.168, 8.672, 2.3], [4.336, 8.672, 3.833], [0.0, 4.336, 3.833], [0.0, 8.672, 3.833], [0.0, 13.008, 3.833], [-4.336, 8.672, 3.833], [-4.336, 13.008, 3.833], [0.0, 2.168, 5.366], [0.0, 6.504, 5.366], [0.0, 10.84, 5.366], [-4.336, 6.504, 5.366], [-4.336, 10.84, 5.366], [-4.336, 15.176, 5.366], [-2.15, 15.152, 6.928], [-6.507, 10.947, 6.856], [2.198, 6.312, 6.868], [2.182, 10.877, 6.882], [-2.199, 6.478, 6.886], [-2.228, 10.868, 7.036], [2.284, 8.561, 8.243], [-6.071, 8.798, 8.272], [-2.203, 4.343, 8.452], [-2.377, 13.114, 8.619], [-2.459, 8.506, 8.562], [-6.498, 12.978, 8.664], [-8.352, 8.991, 9.476], [-0.091, 8.326, 9.611], [-0.078, 12.707, 9.858], [-0.114, 4.546, 10.11], [-4.462, 13.757, 10.441], [0.012, 10.402, 11.144], [-5.614, 10.146, 11.056], [-3.151, 7.726, 11.297], [2.39, 8.176, 11.345], [-0.105, 2.18, 11.441], [-3.126, 16.34, 11.654], [-0.368, 6.729, 11.952], [-3.966, 5.168, 12.201], [-3.406, 11.876, 12.268], [-1.816, 9.422, 13.398], [0.906, 4.252, 13.416], [1.757, 11.173, 13.441], [-5.185, 7.601, 13.549], [-4.445, 14.472, 13.513], [0.405, 0.62, 14.392], [-1.372, 12.802, 14.567], [-2.143, 5.887, 14.571], [1.29, 7.607, 14.634], [-4.871, 11.028, 14.767], [-0.003, 10.18, 15.612], [-0.818, 3.248, 15.611], [-2.611, 15.29, 15.678], [-3.425, 8.427, 15.679], [2.58, 4.951, 15.712], [-3.262, 3.701, 16.238], [-5.923, 8.815, 16.267], [3.698, 7.153, 16.264], [-2.381, 10.622, 16.279], [0.211, 5.422, 16.262], [-3.68, 13.144, 17.395], [2.422, 9.708, 17.333], [-4.531, 6.217, 17.361], [1.511, 2.731, 17.373], [-1.047, 7.963, 17.363], [2.013, 6.142, 18.504], [-0.578, 11.345, 18.494], [-7.534, 7.852, 18.523], [-1.456, 4.401, 18.487], [-4.073, 9.598, 18.495], [0.748, 8.698, 19.601], [-1.861, 13.882, 19.616], [-0.131, 1.742, 19.608], [-2.728, 6.949, 19.608], [-5.344, 12.139, 19.622], [-1.661, 9.15, 20.205], [-4.268, 14.338, 20.209], [1.812, 10.883, 20.198], [-5.124, 7.407, 20.211], [0.937, 3.941, 20.197], [-2.947, 11.688, 21.327], [3.139, 8.232, 21.32], [-3.808, 4.748, 21.326], [-6.402, 9.953, 21.341], [-0.331, 6.502, 21.313], [-5.932, 13.328, 22.437], [0.14, 9.884, 22.452], [-2.462, 15.055, 22.445], [-0.72, 2.927, 22.437], [-3.316, 8.139, 22.462]]}, "structure_relaxed_in_r2scan": {"lattice_angstrom": [[4.336, 8.672, 0.0], [-8.672, 8.672, 0.0], [3.956, -4.662, 40.786]], "species": ["Si", "Si", "Si", "Si", "Si", "Si", "Si", "Si", "Si", "Si", "Y", "Y", "Y", "Y", "Y", "Y", "Y", "Y", "Y", "Y", "Sb", "Sb", "Sb", "Sb", "Sb", "Ga", "Ga", "Ga", "Sb", "Ga", "Y", "Ga", "Sb", "Sb", "Sb", "Sb", "Sb", "Sb", "Ga", "Ga", "Ga", "Ga", "Ga", "Ga", "Sb", "Sb", "Sb", "Sb", "Sb", "Sb", "Ga", "Ga", "Ga", "Ga", "Ga", "Ga", "Sb", "Sb", "Sb", "Sb", "Sb", "Sb", "Ga", "Ga", "Ga", "Ga", "Ga", "Ga", "Sb", "Sb", "Sb", "Sb", "Sb", "Sb", "Ga", "Ga", "Ga", "Ga", "Ga", "Ga", "Sb", "Sb", "Sb", "Sb", "Sb", "Sb", "Ga", "Ga", "Ga", "Ga", "Ga", "Ga", "Sb", "Sb", "Sb", "Sb", "Sb", "Sb", "Ga", "Ga", "Ga", "Ga", "Ga", "Ga", "Sb", "Sb", "Sb", "Sb", "Sb", "Sb", "Ga", "Ga", "Ga", "Ga", "Ga", "Sb", "Y", "Ga", "Y", "Sb", "Sb", "Sb", "Sb", "Sb", "Y", "Y", "Y", "Y", "Y", "Y", "Y", "Y", "Y", "Y", "Si", "Si", "Si", "Si", "Si", "Si", "Si", "Si", "Si", "Si", "Y", "Y", "Y", "Y", "Y", "Y", "Y", "Y", "Y", "Y", "Si", "Si", "Si", "Si", "Si", "Si", "Si", "Si", "Si", "Si", "Y", "Y", "Y", "Y", "Y", "Y", "Y", "Y", "Y", "Y"], "cartesian_positions_angstrom": [[-2.492, 11.923, -17.291], [-5.946, 10.145, -17.281], [-3.371, 4.922, -17.249], [3.577, 8.375, -17.22], [0.135, 6.668, -17.22], [0.326, 1.905, -16.602], [-4.865, 12.371, -16.608], [1.173, 8.843, -16.583], [-1.409, 14.076, -16.58], [-2.27, 7.092, -16.571], [-3.512, 9.689, -15.744], [-0.129, 11.365, -15.664], [-0.951, 4.446, -15.672], [-6.986, 7.933, -15.617], [2.498, 6.229, -15.458], [-6.491, 11.343, -14.431], [3.017, 9.608, -14.38], [-3.12, 13.124, -14.32], [-3.973, 6.046, -14.288], [-0.579, 7.896, -14.262], [-5.023, 8.791, -13.361], [-2.71, 3.337, -13.34], [-1.848, 10.622, -13.296], [0.518, 5.12, -13.131], [-4.173, 15.836, -13.04], [1.84, 7.481, -12.49], [-5.509, 13.471, -12.448], [-5.884, 6.437, -11.708], [-2.629, 6.597, -11.566], [-7.363, 10.813, -11.592], [-4.322, 10.87, -11.256], [-1.258, 2.312, -11.257], [-2.138, 12.858, -10.13], [-6.476, 8.571, -10.059], [2.108, 8.717, -10.11], [-2.285, 8.886, -9.942], [-6.372, 12.932, -9.913], [-2.064, 4.408, -9.832], [-4.342, 17.26, -8.542], [-0.036, 8.725, -8.512], [-0.053, 12.98, -8.486], [-4.161, 13.038, -8.41], [-4.39, 8.648, -8.362], [0.108, 4.463, -8.351], [0.008, 2.149, -6.973], [0.019, 6.612, -6.874], [-0.003, 10.846, -6.907], [-4.353, 6.458, -6.897], [-4.328, 10.854, -6.872], [-4.341, 15.186, -6.882], [-2.168, 15.176, -5.366], [-6.504, 10.84, -5.366], [2.168, 6.504, -5.366], [2.168, 10.84, -5.366], [-2.168, 6.504, -5.366], [-2.168, 10.84, -5.366], [-6.504, 8.672, -3.833], [-6.504, 13.008, -3.833], [2.168, 8.672, -3.833], [-2.168, 4.336, -3.833], [-2.168, 8.672, -3.833], [-2.168, 13.008, -3.833], [0.0, 13.008, -2.3], [-4.336, 8.672, -2.3], [-4.336, 13.008, -2.3], [4.336, 8.672, -2.3], [0.0, 4.336, -2.3], [0.0, 8.672, -2.3], [-4.336, 6.504, -0.766], [-4.336, 10.84, -0.766], [-4.336, 15.176, -0.766], [0.0, 2.168, -0.766], [0.0, 6.504, -0.766], [0.0, 10.84, -0.766], [2.168, 10.84, 0.766], [-2.168, 6.504, 0.766], [-2.168, 10.84, 0.766], [-2.168, 15.176, 0.766], [-6.504, 10.84, 0.766], [2.168, 6.504, 0.766], [-2.168, 4.336, 2.3], [-2.168, 8.672, 2.3], [-2.168, 13.008, 2.3], [-6.504, 8.672, 2.3], [-6.504, 13.008, 2.3], [2.168, 8.672, 2.3], [4.336, 8.672, 3.833], [0.0, 4.336, 3.833], [0.0, 8.672, 3.833], [0.0, 13.008, 3.833], [-4.336, 8.672, 3.833], [-4.336, 13.008, 3.833], [0.0, 2.168, 5.366], [0.0, 6.504, 5.366], [0.0, 10.84, 5.366], [-4.336, 6.504, 5.366], [-4.336, 10.84, 5.366], [-4.336, 15.176, 5.366], [-2.155, 15.175, 6.902], [-6.508, 10.956, 6.848], [2.202, 6.292, 6.881], [2.18, 10.879, 6.886], [-2.188, 6.483, 6.876], [-2.22, 10.864, 7.024], [2.276, 8.557, 8.237], [-6.117, 8.8, 8.27], [-2.191, 4.352, 8.46], [-2.363, 13.13, 8.574], [-2.411, 8.511, 8.545], [-6.512, 12.957, 8.679], [-8.401, 9.006, 9.477], [-0.074, 8.331, 9.637], [-0.084, 12.729, 9.848], [-0.131, 4.571, 10.162], [-4.397, 13.765, 10.39], [-0.032, 10.449, 11.149], [-5.672, 10.136, 11.051], [-3.183, 7.806, 11.296], [2.347, 8.228, 11.379], [-0.106, 2.186, 11.488], [-3.167, 16.352, 11.641], [-0.354, 6.768, 12.025], [-3.957, 5.18, 12.212], [-3.466, 11.892, 12.244], [-1.791, 9.43, 13.424], [0.884, 4.274, 13.434], [1.746, 11.198, 13.444], [-5.221, 7.623, 13.535], [-4.445, 14.491, 13.52], [0.422, 0.623, 14.416], [-1.376, 12.787, 14.57], [-2.15, 5.886, 14.584], [1.29, 7.605, 14.642], [-4.855, 10.998, 14.743], [0.006, 10.176, 15.627], [-0.83, 3.234, 15.618], [-2.607, 15.284, 15.67], [-3.441, 8.4, 15.664], [2.592, 4.939, 15.716], [-3.262, 3.703, 16.239], [-5.908, 8.819, 16.281], [3.695, 7.15, 16.255], [-2.397, 10.614, 16.279], [0.216, 5.426, 16.266], [-3.676, 13.143, 17.398], [2.424, 9.717, 17.337], [-4.539, 6.207, 17.374], [1.507, 2.734, 17.372], [-1.054, 7.969, 17.367], [2.023, 6.13, 18.5], [-0.578, 11.34, 18.488], [-7.525, 7.842, 18.514], [-1.454, 4.393, 18.483], [-4.069, 9.578, 18.502], [0.749, 8.691, 19.584], [-1.864, 13.872, 19.614], [-0.125, 1.734, 19.599], [-2.73, 6.941, 19.598], [-5.341, 12.124, 19.612], [-1.66, 9.155, 20.199], [-4.269, 14.34, 20.211], [1.81, 10.885, 20.195], [-5.131, 7.405, 20.218], [0.937, 3.943, 20.201], [-2.938, 11.688, 21.325], [3.134, 8.232, 21.303], [-3.807, 4.745, 21.315], [-6.399, 9.946, 21.335], [-0.337, 6.508, 21.292], [-5.924, 13.315, 22.421], [0.142, 9.878, 22.43], [-2.456, 15.041, 22.432], [-0.717, 2.913, 22.422], [-3.311, 8.129, 22.442]]}}], "notes_on_the_results": {"notes": ["in cells 1, 2 and 3 the two interfaces together are rich in the semiconductor's anions, as the search could choose among a face's endings and add atoms; a real contact with fewer to draw on could have another barrier", "at electron barriers under 0.20 eV the Fermi level is inside r²SCAN's own conduction band, whose electrons may hold the barrier up", "in all of its cells the two crystals have mixed, so the interface isn't abrupt: the barrier there is that of the mixed layer found, and not of the contact's own crystal and face, and the interface energy includes the heat of that reaction, as far as this thin cell and short search let it go", "the search could add or remove atoms at the chemical potentials given, as if from a reservoir, and the interface energy includes what that gained; had the two crystals been their only source, with pure elements left over, the same cells would give 0.89 J/m², or less if those elements reacted in turn", "the calculated gap is 0.2 to 0.4 eV narrower than the measured one"]}, "run_times": ["structure search with the learned potential PET-MAD, 6 runs (124 to 178 atoms): 626 to 1,191 s each on 16 vCPUs (AMD EPYC).", "r²SCAN relaxation in our DFT code, 3 runs (174 to 178 atoms): 308 to 2,469 s each on 60 vCPUs (AMD EPYC, Intel Xeon).", "r²SCAN single point in our DFT code (176 atoms): 292 s on 60 vCPUs (AMD EPYC).", "r²SCAN single point in our DFT code, 2 runs (174 to 178 atoms): 124 to 178 s each on 60 vCPUs (AMD EPYC)."]}